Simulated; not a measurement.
{"formula": "BaCrAsO6", "space_group": "P312", "property": "phonon spectrum", "method": {"name": "harmonic phonons by finite displacements in r²SCAN+U", "program": "The DFT code for the forces and phonopy 4.13 for the dynamical matrices, with our own scripts for the force constants, their interpolation and the sums", "known_error": "In our tests of r²SCAN on magnetic insulators, mostly with a U, the highest optical frequency at Γ, without any longitudinal shift, was typically 1% from the measured one and at worst 35% (17 crystals), and the entropy, which lacks the spins' part, up to 22% too low (4). Those tests had phonopy's usual interpolation, and not this one, which hasn't been tested against measurement. It's least sure for the softest sound waves, which it can make too stiff or too soft, and so for the displacements, above all in layers, chains or molecules."}, "notes": ["The force constants are from frozen waves at 6 distinct wavevectors, on a superlattice that is at least 9 Å across.", "Its magnetic state has less symmetry than its space group, as has any distortion that comes with it, which can split modes, and where it makes two kinds of one named point, the softer is listed.", "The LO–TO splitting is from Born charges and ε∞ found by perturbation theory with PBEsol+U, on the crystal as relaxed in PBEsol+U, with a U of 2.8 eV on Cr, so the longitudinal modes and the highest frequency are less sure than the rest.", "The optical frequencies at Γ are without the shift of the longitudinal modes.", "On a superlattice under 10 Å across the displacements may be off by 5% or more, since it has few of the long waves on which they rest.", "The sums over the modes are given whether or not the crystal survives to each temperature, and leave out anharmonicity, thermal expansion and the spins' part.", "An instability between the calculated wavevectors could be missed, as could a weak one to a uniform strain.", "The Debye temperature is that of a Debye spectrum with the same mean frequency, and can lie far from the usual one, which rests on the sound waves.", "The remaining notes are on the crystal's structure and ground state.", "In our tests on oxides, the gap in r²SCAN with a U missed measured ones by 0.5 eV on average, and was about as often too wide as too narrow.", "r²SCAN+U can choose the wrong magnetic order, or give one to a crystal that really has none."], "structure": {"cell": {"a": 4.968, "c": 5.719}, "sites": [["Ba", "1a", 0, 0, 0], ["Cr", "1d", "1/3", "2/3", 0.5], ["As", "1f", "2/3", "1/3", 0.5], ["O", "6l", 0.407, 0.0038, 0.6858]], "relaxed_in": "r²SCAN+U (U = 1 eV on Cr)", "starting_structure": "a calculated one from the Alexandria database"}, "values": {"has_imaginary_modes": false, "highest_frequency_cm-1": 744, "optical_frequencies_at_gamma_cm-1": [94, 94, 117, 184, 207, 207, 261, 263, 344, 344, 381, 381, 441, 442, 514, 514, 550, 551, 605, 674, 702, 709, 709, 725], "highest_longitudinal_frequency_at_gamma_cm-1": 737, "frequencies_at_zone_boundary_cm-1": {"L": [44, 75, 78, 101, 140, 156, 194, 229, 244, 262, 265, 316, 339, 407, 413, 459, 503, 506, 533, 592, 597, 627, 664, 694, 700, 716, 717], "M": [52, 61, 81, 101, 141, 148, 202, 221, 253, 262, 263, 316, 338, 407, 409, 459, 493, 506, 560, 568, 589, 621, 673, 699, 706, 711, 726], "A": [65, 65, 73, 73, 108, 146, 189, 198, 198, 253, 270, 346, 347, 381, 381, 450, 450, 523, 523, 548, 548, 614, 701, 702, 703, 724, 744]}, "dispersion_cm-1": {"(ζ, 0, 0)": {"ζ = 0": [0, 0, 0, 94, 106, 117, 184, 207, 207, 261, 263, 344, 370, 381, 390, 441, 499, 514, 522, 550, 605, 671, 674, 702, 709, 709, 725], "ζ = 1/4*": [39, 68, 84, 88, 115, 155, 170, 213, 217, 262, 266, 339, 351, 400, 401, 460, 477, 509, 542, 560, 601, 648, 673, 702, 707, 713, 723], "ζ = 1/2": [52, 61, 81, 101, 141, 148, 202, 221, 253, 262, 263, 316, 338, 407, 409, 459, 493, 506, 560, 568, 589, 621, 673, 699, 706, 711, 726]}, "(ζ, ζ, 0)": {"ζ = 0": [0, 0, 0, 94, 106, 117, 184, 207, 207, 261, 263, 344, 370, 381, 390, 441, 499, 514, 522, 550, 605, 671, 674, 702, 709, 709, 725], "ζ = 1/3*": [68, 73, 106, 117, 133, 167, 198, 218, 240, 242, 274, 352, 360, 369, 420, 447, 490, 520, 547, 583, 592, 609, 681, 696, 703, 716, 719], "ζ = 1/2": [52, 61, 81, 101, 141, 148, 202, 221, 253, 262, 263, 316, 338, 407, 409, 459, 493, 506, 560, 568, 589, 621, 673, 699, 706, 711, 726]}, "(0, 0, ζ)": {"ζ = 0": [0, 0, 0, 94, 94, 154, 188, 207, 207, 261, 277, 344, 344, 381, 381, 441, 442, 514, 514, 550, 551, 613, 702, 709, 709, 725, 737], "ζ = 1/4*": [38, 38, 71, 88, 88, 153, 189, 203, 203, 257, 274, 345, 346, 380, 381, 446, 446, 518, 519, 549, 549, 613, 702, 706, 706, 724, 741], "ζ = 1/2": [65, 65, 73, 73, 108, 146, 189, 198, 198, 253, 270, 346, 347, 381, 381, 450, 450, 523, 523, 548, 548, 614, 701, 702, 703, 724, 744]}}, "density_of_states": {"bin_width_cm-1": 40, "percent_of_modes": [0, 8, 8, 4, 6, 7, 8, 0, 6, 4, 4, 5, 6, 4, 5, 5, 3, 13, 3]}, "mean_frequency_cm-1": 390, "mean_frequency_by_element_cm-1": {"Ba": 90, "Cr": 360, "As": 288, "O": 462}, "debye_temperature_of_the_mean_frequency_K": 749, "widest_gap_cm-1": 38, "branch_groups": [{"branches": 11, "range_cm-1": [0, 277], "kinetic_energy_percent": {"O": 47, "Ba": 27, "As": 16, "Cr": 10}}, {"branches": 4, "range_cm-1": [315, 425], "kinetic_energy_percent": {"O": 58, "Cr": 25, "As": 17}}, {"branches": 12, "range_cm-1": [441, 744], "kinetic_energy_percent": {"O": 88}}], "zero_point_energy_meV_per_atom": 72.6, "vibrational_free_energy_meV_per_atom": {"50 K": 72, "100 K": 70, "200 K": 61, "298 K": 45, "600 K": -39, "1000 K": -205}, "vibrational_entropy_J_per_K_mol_atoms": {"50 K": 1.8, "100 K": 5.4, "200 K": 12.6, "298 K": 19.0, "600 K": 33.6, "1000 K": 45.6}, "isochoric_heat_capacity_J_per_K_mol_atoms": {"50 K": 3.4, "100 K": 7.4, "200 K": 14.0, "298 K": 18.1, "600 K": 22.8, "1000 K": 24.1}, "isochoric_specific_heat_at_298_K_J_per_g_K": 0.453, "mean_on_site_force_constant_N_per_m": {"Ba": 82, "Cr": 511, "As": 511, "O": 239}, "rms_displacement_along_one_axis_at_298_K_Å": {"Ba": 0.095, "Cr": 0.073, "As": 0.072, "O": 0.091}, "rms_displacement_along_one_axis_at_0_K_Å": {"Ba": 0.039, "Cr": 0.038, "As": 0.036, "O": 0.057}, "rms_displacement_by_axis_at_298_K_Å": {"Ba": {"c": 0.078, "perpendicular to c": 0.102}, "Cr": {"c": 0.086, "perpendicular to c": 0.065}, "As": {"c": 0.085, "perpendicular to c": 0.065}, "O": {"c": 0.094, "perpendicular to c": 0.09}}}, "ground_state": {"method": "r²SCAN+U", "program": "dft", "energy_above_hull_meV_per_atom": 120, "magnetic_order": "antiferromagnetic"}, "notes_on_the_results": {"notes": ["For the interpolation, each force constant, apart from the dipoles' part, which is summed by Ewald's method, is shared among its pair's periodic images, with weights that fall as the seventh power of their distance, and the shares are then adjusted to meet Born and Huang's conditions of rotational invariance and zero stress. That leaves the modes at the superlattice's own wavevectors as they were calculated.", "The zone's boundary is listed only where a wave doubles the cell. The softest mode there has 44% of its kinetic energy on Ba, 30% on O, 16% on As and 10% on Cr, and moves the atoms mostly perpendicular to c. O moves furthest.", "The forces are those of its calculated antiferromagnetic order at 0 K.", "The dispersion's lines are in the reciprocal axes of the conventional cell, and run from Γ up to the wave that doubles the primitive cell. A point with * is interpolated, which is least sure for the lowest branches, and can make a real mode imaginary, or an imaginary one real. At ζ = 0 the longitudinal modes have their shift for that direction. On a superlattice under 10 Å across, a low mode with * can be off by half or more, as one was in our test of HfVGe. The moments make some equivalent directions unlike. Each line is only one of those, and its indices don't say which."]}, "run_times": {"this_property": ["r²SCAN+U single point, 128 runs (spin-polarised): from 18 s (18 atoms, 96 k-points) to 68 s (36 atoms, 48 k-points) on 16 vCPUs, summing to 95 min.", "PBEsol+U single point, 4 runs (18 atoms, spin-polarised): from 13 s (24 k-points, light settings) to 20 s (36 k-points) on 4 vCPUs (AMD EPYC), summing to 63 s.", "PBEsol+U single point (18 atoms, 168 k-points, spin-polarised): 25 s on 16 vCPUs (AMD EPYC).", "PBEsol+U search for the lowest filling of the orbitals, 2 runs (18 atoms, 12 k-points, spin-polarised, light settings): 8 to 36 s each on 4 vCPUs (AMD EPYC).", "PBEsol+U relaxation (18 atoms, 36 k-points, spin-polarised, 6 steps): 16 s on 16 vCPUs (AMD EPYC).", "PBEsol+U single point with band energies, 3 runs (18 atoms, 168 k-points, spin-polarised): from 23 s (bands at 27 k-points) to 46 s (bands at 106 k-points) on 16 vCPUs (AMD EPYC), summing to 94 s.", "PBEsol+U DFPT permittivity and Born charges with their ground state (18 atoms, 96 k-points, further k-points of its own for the field's response, spin-polarised): 35 s on 16 vCPUs (AMD EPYC).", "phonopy, phonon spectrum and thermal properties from given force constants (9 atoms): 3 s on 4 vCPUs (Intel Xeon).", "phonopy, phonon spectrum and thermal properties from given force constants (9 atoms): 39 s on 1 vCPU (Intel Xeon).", "phonopy, phonon density of states from given force constants (9 atoms): 14 s on 1 vCPU (Intel Xeon).", "phonopy, phonon dispersion from given force constants (9 atoms): 1 s on 1 vCPU (Intel Xeon).", "Together these used 26 vCPU-hours."]}}